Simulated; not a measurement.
{"formula": "Lu5Sn3", "space_group": "P6_3/mcm", "property": "relaxed structure and ground state", "method": {"name": "r²SCAN", "program": "ABINIT 10.8.3", "in_general": "The crystal is relaxed with density functional theory in ABINIT, a plane-wave PAW code, using r²SCAN, a meta-GGA functional, with spin. DFT starts from a learned potential's guess (PET-MAD or PET-OMat) where that lies near the starting structure, and from the starting structure too where the guess goes far. A few collinear magnetic orders are tried wherever a moment survives, and the relaxation keeps the starting symmetry unless such an order lowers it. All this is at 0 K, for perfectly ordered crystals, without zero-point energy, spin–orbit coupling, a Hubbard U or long-range dispersion forces. ABINIT's PAW files are the JTH set, which was made with PBE.", "caveats": ["Grey tin, the reference for Sn, really lies about 0.02 eV per atom below white tin, the metal (Mehl et al., arXiv:2010.07168), and r²SCAN makes that 0.13. So a metal's formation energy can be about 0.1 eV too high for each Sn atom, as our fit to measured intermetallics also finds, with a wide scatter. That changes its energy above competing phases only as far as elemental Sn is one of those competing phases."]}, "notes": ["Grey tin, the reference for Sn, really lies about 0.02 eV per atom below white tin, the metal (Mehl et al., arXiv:2010.07168), and r²SCAN makes that 0.13. So a metal's formation energy can be about 0.1 eV too high for each Sn atom, as our fit to measured intermetallics also finds, with a wide scatter. That changes its energy above competing phases only as far as elemental Sn is one of those competing phases."], "structure": {"cell": {"a": 8.704, "c": 6.355}, "sites": [["Lu", "4d", "1/3", "2/3", 0], ["Lu", "6g", 0.2367, 0, 0.25], ["Sn", "6g", 0.6051, 0, 0.25]], "relaxed_in": "r²SCAN", "starting_structure": "a calculated one from the Materials Project", "before_relaxation": {"space_group": "P6_3/mcm", "cell": {"a": 8.708, "c": 6.368}, "sites": [["Lu", "4d", "1/3", "2/3", 0], ["Lu", "6g", 0.2373, 0, 0.25], ["Sn", "6g", 0.6054, 0, 0.25]]}}, "values": {"volume_Å3_per_atom": 26.06, "density_g_per_cm3": 9.81, "formation_energy_eV_per_atom": -0.745, "band_gap_eV": 0.0, "magnetic_order": "none"}, "notes_on_the_results": {"notes": ["Relaxed Lu₅Sn₃: space group P6_3/mcm, 16 atoms in the primitive cell, 26.06 Å³ per atom, 9.81 g/cm³", "Neighbours: Lu1 has 6 Sn at 3.11 Å and 8 Lu (2 at 3.18 and 6 at 3.75 Å). Lu2 has 5 Sn (2 at 3.00, 1 at 3.21 and 2 at 3.46 Å) and 10 Lu (2 at 3.57, 4 at 3.75 and 4 at 3.79 Å). Sn has 9 Lu at 3.00 to 3.46 Å and 2 Sn at 3.67 Å.", "Formation energy: −0.745 eV per atom, from hcp Lu (space group P6_3/mmc) and grey Sn (space group Fd-3m).", "Magnetism: no moments. No lower state came from starting with parallel spins.", "Band gap (r²SCAN): none, so it is a metal. The density of states at the Fermi level, averaged over about 0.1 eV, is 0.51 per eV per atom."]}, "run_times": {"this_calculation": ["ABINIT, r²SCAN single point, 4 runs (16 atoms): from 8.9 min (80 k-points, light settings) to 2.1 h (80 k-points, spin-polarised, light settings) on 16 vCPUs, summing to 3.5 h.", "The learned potential PET-OMat, finite-difference Hessian to precondition DFT's relaxation (16 atoms): 8 s on 4 vCPUs (AMD EPYC).", "ABINIT, r²SCAN relaxation (16 atoms, 80 k-points, 3 steps): 40 min on 16 vCPUs (AMD EPYC).", "ABINIT, r²SCAN single point with band energies (16 atoms, 150 k-points, bands at 47 k-points): 50 min on 16 vCPUs (AMD EPYC).", "Together these used 80 vCPU-hours."]}}